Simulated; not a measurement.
{"material": "YH₂ on GaAs(001)", "family": "metallic compounds on III–V and II–VI semiconductors", "design": {"semiconductor": "GaAs", "face": "(001)", "contact": "YH2"}, "name": "YH₂ on GaAs(001)", "semiconductor": "GaAs", "semiconductor_face": "(001)", "contact": "YH2", "contact_structure": "relaxed from COD 9009050", "contact_space_group": "Fm-3m", "spin": "none, so any magnetic order is left out", "terminating_element": null, "segregated_element": null, "method": "Periodic cells of alternating semiconductor and contact, each with two interfaces and its own orientation of the contact, which takes the strain. The learned potential PET-MAD chose each cell's endings and arrangement. Our DFT code then relaxed all but the semiconductor's middle in r²SCAN (PAW, 480 eV). A barrier joins r²SCAN's Fermi level to the bulk's HSE06 band edges through the electrostatic potential in that middle, with spin–orbit coupling in the valence edge. It and the interface energy are means of the cell's two interfaces. The interface energy is against the bulk semiconductor and the strained contact, whose strain energy is the learned potential's, at the chemical potentials given, which are in the middle of any range that is left free, and against the pure element for any added atoms. That with no reservoir has each cell at the potentials that favour it least, of those that the two crystals allow. A relaxation has settled once its forces are under 0.12 eV/Å and the next step promises under 0.03 eV, or once they are under 0.35 eV/Å and two steps have gained under 0.03 eV.", "check_against_measurements": {"summary": "This method failed its comparison with measurements on such contacts. Against 47 published barriers of cleanly laid contacts on III–V crystals, nearly all pure metals and two on an antimony-covered face, it was 0.30 eV off (root mean square), and 0.19 eV too low on average. The difference between two contacts on one crystal was 0.22 eV off, which is worse than the 0.17 eV of predicting none, though the difference between two semiconductors under one metal did beat that. These compounds, the ordered alloys and interface energies are unchecked. So these values are this method's, and aren't known to be a real contact's.", "properties": {}}, "notes": ["arsenic's chemical potential is against its layers as r²SCAN relaxed them, which lie much further apart than in grey arsenic", "every interface is clean and at 0 K; the search lets the outer 3 to 4 Å of each crystal mix, which for a reactive metal can take up most or all of the contact, as that may be only 11 Å thick", "the search is short and can miss the lowest arrangement, and the barriers have no image lowering or band bending", "the k-mesh is shifted to leave out the zone's centre, so states at a band's very edge aren't sampled; a negative barrier means that the Fermi level lies in the band, and its size is rough", "VASP supplied the band edges' small steps from the k-mesh to the true extrema, and the spin–orbit shift"], "caution": "Some of these results are doubtful; see the notes after them.", "electron_barrier_eV": 0.3, "hole_barrier_eV": 0.93, "hse06_band_gap_eV": 1.23, "interface_energy_J_per_m2": 0.03, "interface_energy_with_no_reservoir_J_per_m2": 0.92, "values_are": "means over the cells", "cells_without_a_result": 0, "barrier_standard_error_eV": 0.1, "barrier_standard_error_is": "from the 0.14 eV by which such a contact's cells usually scatter", "chemical_potentials_against_the_elements_eV": {"Ga": -0.45, "As": -0.45, "Y": -1.22, "H": -0.61}, "cells": [{"contact_face": "(100)", "contact_strains_percent": [-2.5, -2.5], "area_angstrom2": 64.3, "formula": "H51As36Ga32Y31", "electron_barrier_eV": 0.38, "hole_barrier_eV": 0.85, "interface_energy_J_per_m2": -0.12, "rough_electron_barriers_at_the_semiconductors_upper_and_lower_faces_from_the_field_in_its_middle_eV": [0.56, 0.19], "k_mesh": [4, 4, 1], "largest_force_eV_per_angstrom": 0.103, "relaxation_settled": true, "thickest_mixed_layer_angstrom": 1.8, "contact_atoms": 82, "contact_atoms_over_3.6_angstrom_from_the_semiconductors": 50, "structure_from_the_learned_potential": {"lattice_angstrom": [[8.019, 0.0, 0.0], [0.0, 8.019, 0.0], [3.029, -2.647, 39.73]], "species": ["Y", "Y", "Y", "Y", "Y", "H", "H", "H", "H", "H", "H", "H", "H", "H", "H", "Y", "Y", "Y", "Y", "Y", "As", "As", "As", "As", "Ga", "Ga", "Ga", "Y", "Ga", "As", "As", "As", "As", "Ga", "Ga", "Ga", "Ga", "As", "As", "As", "As", "Ga", "Ga", "Ga", "Ga", "As", "As", "As", "As", "Ga", "Ga", "Ga", "Ga", "As", "As", "As", "As", "Ga", "Ga", "Ga", "Ga", "As", "As", "As", "As", "Ga", "Ga", "Ga", "Ga", "As", "As", "As", "As", "Ga", "Ga", "Ga", "Ga", "As", "As", "As", "As", "Ga", "Ga", "Ga", "Ga", "As", "As", "As", "As", "H", "Y", "Y", "Y", "Y", "Y", "H", "H", "H", "H", "H", "H", "H", "H", "H", "H", "Y", "Y", "Y", "Y", "Y", "H", "H", "H", "H", "H", "H", "H", "H", "H", "H", "Y", "Y", "Y", "Y", "Y", "H", "H", "H", "H", "H", "H", "H", "H", "H", "H", "Y", "Y", "Y", "Y", "Y", "H", "H", "H", "H", "H", "H", "H", "H", "H", "H"], "cartesian_positions_angstrom": [[7.829, 1.94, -15.956], [1.412, 6.776, -15.931], [3.045, 3.548, -15.917], [6.223, 5.172, -15.895], [4.623, 0.346, -15.897], [2.272, 5.19, -14.635], [1.433, 2.692, -14.64], [7.032, 3.548, -14.626], [3.846, 1.943, -14.587], [7.801, 6.006, -14.582], [6.255, 1.164, -14.567], [3.0, 7.576, -14.549], [0.569, 0.35, -14.549], [4.632, 4.385, -14.536], [5.41, 6.753, -14.524], [0.666, 4.34, -13.422], [6.984, 7.566, -13.183], [5.492, 2.791, -13.221], [2.174, 1.14, -13.174], [3.788, 5.983, -13.119], [3.094, 3.521, -11.999], [4.62, 0.464, -11.89], [1.234, 6.699, -11.87], [7.873, 2.36, -11.433], [5.127, 6.09, -10.478], [1.997, 2.36, -10.06], [5.955, 1.619, -10.02], [7.75, 5.094, -10.071], [2.715, 6.304, -9.908], [5.764, 3.768, -8.641], [6.151, 7.692, -8.605], [2.144, 0.265, -8.588], [1.928, 4.248, -8.471], [0.116, -0.031, -7.149], [4.12, 0.033, -7.144], [7.825, 3.946, -7.075], [3.965, 4.017, -7.022], [4.009, 6.056, -5.695], [4.021, 1.995, -5.667], [8.015, 5.99, -5.699], [8.013, 1.951, -5.698], [6.015, 2.005, -4.253], [6.015, 6.015, -4.253], [2.005, 2.005, -4.253], [2.005, 6.015, -4.253], [6.015, 4.01, -2.835], [6.015, 0.0, -2.835], [2.005, 4.01, -2.835], [2.005, 0.0, -2.835], [0.0, 0.0, -1.418], [0.0, 4.01, -1.418], [4.01, 0.0, -1.418], [4.01, 4.01, -1.418], [0.0, 2.005, 0.0], [0.0, 6.015, 0.0], [4.01, 2.005, 0.0], [4.01, 6.015, 0.0], [2.005, 6.015, 1.418], [2.005, 2.005, 1.418], [6.015, 6.015, 1.418], [6.015, 2.005, 1.418], [2.005, 0.0, 2.835], [2.005, 4.01, 2.835], [6.015, 0.0, 2.835], [6.015, 4.01, 2.835], [4.01, 4.01, 4.253], [4.01, 0.0, 4.253], [8.019, 4.01, 4.253], [8.019, 0.0, 4.253], [3.984, 6.012, 5.63], [4.002, 2.001, 5.707], [8.004, 6.014, 5.686], [8.067, 2.01, 5.678], [6.063, 2.007, 7.057], [5.943, 6.072, 7.056], [2.026, 5.958, 7.075], [2.002, 1.995, 7.189], [5.979, 4.037, 8.425], [1.993, 7.92, 8.519], [6.065, 0.047, 8.52], [1.958, 4.03, 8.628], [-0.003, 7.196, 9.806], [7.868, 4.636, 9.843], [4.026, 0.065, 9.876], [4.061, 4.08, 9.936], [4.761, 6.252, 11.368], [3.653, 1.993, 11.468], [6.978, 3.387, 11.865], [0.464, 0.088, 11.996], [1.974, 4.946, 12.904], [6.021, 0.948, 12.955], [1.3, 2.564, 13.082], [7.649, 5.725, 13.109], [4.442, 4.142, 13.153], [2.806, 7.262, 13.17], [4.441, 0.128, 14.406], [5.266, 2.499, 14.451], [6.777, 7.339, 14.456], [7.646, 1.726, 14.463], [2.064, 0.932, 14.48], [6.037, 4.962, 14.491], [2.873, 3.307, 14.517], [3.643, 5.726, 14.537], [0.445, 4.136, 14.546], [1.226, 6.51, 14.558], [0.418, 0.121, 15.787], [6.853, 3.315, 15.798], [2.041, 4.914, 15.838], [3.656, 1.705, 15.83], [5.245, 6.541, 15.838], [2.844, 3.308, 17.162], [7.649, 1.717, 17.134], [4.445, 0.117, 17.163], [1.228, 6.536, 17.147], [6.051, 4.92, 17.147], [6.861, 7.342, 17.145], [3.64, 5.725, 17.171], [0.426, 4.118, 17.155], [5.26, 2.522, 17.148], [2.025, 0.909, 17.14], [7.653, 5.725, 18.483], [4.45, 4.116, 18.489], [1.235, 2.511, 18.485], [6.054, 0.915, 18.487], [2.837, 7.329, 18.489], [0.432, 4.119, 19.814], [5.248, 2.516, 19.822], [2.039, 0.914, 19.82], [6.853, 7.329, 19.817], [3.641, 5.724, 19.816], [4.446, 0.113, 19.82], [1.234, 6.528, 19.817], [6.052, 4.922, 19.818], [2.841, 3.317, 19.818], [7.654, 1.718, 19.821], [5.252, 6.522, 21.145], [2.035, 4.917, 21.144], [6.853, 3.318, 21.153], [3.647, 1.713, 21.153], [0.435, 0.109, 21.15], [6.054, 4.924, 22.494], [2.84, 3.322, 22.481], [7.651, 1.716, 22.486], [4.463, 0.109, 22.477], [1.219, 6.515, 22.477], [2.035, 0.919, 22.475], [6.856, 7.318, 22.489], [3.646, 5.717, 22.468], [0.429, 4.127, 22.491], [5.255, 2.519, 22.489]]}, "structure_relaxed_in_r2scan": {"lattice_angstrom": [[8.019, 0.0, 0.0], [0.0, 8.019, 0.0], [3.007, -2.643, 39.744]], "species": ["Y", "Y", "Y", "Y", "Y", "H", "H", "H", "H", "H", "H", "H", "H", "H", "H", "Y", "Y", "Y", "Y", "Y", "As", "As", "As", "As", "Ga", "Ga", "Ga", "Y", "Ga", "As", "As", "As", "As", "Ga", "Ga", "Ga", "Ga", "As", "As", "As", "As", "Ga", "Ga", "Ga", "Ga", "As", "As", "As", "As", "Ga", "Ga", "Ga", "Ga", "As", "As", "As", "As", "Ga", "Ga", "Ga", "Ga", "As", "As", "As", "As", "Ga", "Ga", "Ga", "Ga", "As", "As", "As", "As", "Ga", "Ga", "Ga", "Ga", "As", "As", "As", "As", "Ga", "Ga", "Ga", "Ga", "As", "As", "As", "As", "H", "Y", "Y", "Y", "Y", "Y", "H", "H", "H", "H", "H", "H", "H", "H", "H", "H", "Y", "Y", "Y", "Y", "Y", "H", "H", "H", "H", "H", "H", "H", "H", "H", "H", "Y", "Y", "Y", "Y", "Y", "H", "H", "H", "H", "H", "H", "H", "H", "H", "H", "Y", "Y", "Y", "Y", "Y", "H", "H", "H", "H", "H", "H", "H", "H", "H", "H"], "cartesian_positions_angstrom": [[7.847, 1.933, -15.984], [1.443, 6.768, -15.965], [3.065, 3.549, -15.937], [6.238, 5.181, -15.899], [4.637, 0.342, -15.935], [2.311, 5.209, -14.631], [1.436, 2.654, -14.634], [7.054, 3.532, -14.627], [3.858, 1.932, -14.595], [7.819, 6.01, -14.59], [6.29, 1.155, -14.563], [3.023, 7.566, -14.539], [0.583, 0.354, -14.54], [4.653, 4.39, -14.556], [5.427, 6.755, -14.526], [0.689, 4.338, -13.478], [7.002, 7.557, -13.19], [5.499, 2.783, -13.272], [2.199, 1.128, -13.18], [3.829, 5.981, -13.137], [3.101, 3.516, -12.057], [4.628, 0.471, -11.876], [1.249, 6.673, -11.854], [7.896, 2.287, -11.46], [5.165, 6.179, -10.416], [2.029, 2.3, -10.088], [5.95, 1.678, -10.008], [7.721, 4.934, -10.228], [2.71, 6.291, -9.877], [5.786, 3.808, -8.587], [6.098, 7.764, -8.548], [2.11, 0.249, -8.544], [1.924, 4.215, -8.511], [0.094, -0.047, -7.139], [4.095, 0.08, -7.121], [7.849, 3.966, -7.096], [3.938, 4.036, -7.028], [4.007, 6.076, -5.683], [4.008, 2.026, -5.644], [8.013, 5.988, -5.678], [8.013, 1.963, -5.695], [6.015, 2.005, -4.253], [6.015, 6.015, -4.253], [2.005, 2.005, -4.253], [2.005, 6.015, -4.253], [6.015, 4.01, -2.835], [6.015, 0.0, -2.835], [2.005, 4.01, -2.835], [2.005, 0.0, -2.835], [0.0, 0.0, -1.418], [0.0, 4.01, -1.418], [4.01, 0.0, -1.418], [4.01, 4.01, -1.418], [0.0, 2.005, 0.0], [0.0, 6.015, 0.0], [4.01, 2.005, 0.0], [4.01, 6.015, 0.0], [2.005, 6.015, 1.418], [2.005, 2.005, 1.418], [6.015, 6.015, 1.418], [6.015, 2.005, 1.418], [2.005, 0.0, 2.835], [2.005, 4.01, 2.835], [6.015, 0.0, 2.835], [6.015, 4.01, 2.835], [4.01, 4.01, 4.253], [4.01, 0.0, 4.253], [8.019, 4.01, 4.253], [8.019, 0.0, 4.253], [3.979, 6.013, 5.619], [3.999, 2.002, 5.698], [7.999, 6.016, 5.681], [8.066, 2.013, 5.673], [6.057, 2.009, 7.057], [5.934, 6.071, 7.056], [2.024, 5.964, 7.073], [2.005, 2.009, 7.191], [5.969, 4.04, 8.409], [1.984, 7.935, 8.505], [6.058, 0.045, 8.513], [1.955, 4.043, 8.629], [-0.002, 7.183, 9.819], [7.85, 4.648, 9.858], [4.013, 0.059, 9.873], [4.067, 4.09, 9.946], [4.747, 6.243, 11.369], [3.662, 2.0, 11.443], [7.009, 3.388, 11.856], [0.468, 0.084, 11.986], [2.008, 4.921, 12.905], [6.037, 0.956, 12.992], [1.304, 2.561, 13.114], [7.661, 5.715, 13.151], [4.445, 4.132, 13.186], [2.799, 7.241, 13.21], [4.448, 0.126, 14.391], [5.272, 2.488, 14.449], [6.765, 7.33, 14.429], [7.645, 1.72, 14.441], [2.067, 0.938, 14.468], [6.035, 4.96, 14.473], [2.879, 3.288, 14.512], [3.66, 5.717, 14.531], [0.446, 4.118, 14.541], [1.218, 6.505, 14.547], [0.418, 0.117, 15.825], [6.853, 3.308, 15.837], [2.036, 4.917, 15.874], [3.658, 1.704, 15.864], [5.247, 6.533, 15.856], [2.843, 3.299, 17.16], [7.649, 1.715, 17.143], [4.452, 0.111, 17.168], [1.226, 6.535, 17.15], [6.051, 4.924, 17.151], [6.855, 7.335, 17.15], [3.649, 5.723, 17.17], [0.429, 4.114, 17.154], [5.258, 2.512, 17.16], [2.024, 0.912, 17.143], [7.651, 5.726, 18.475], [4.449, 4.119, 18.473], [1.234, 2.51, 18.481], [6.051, 0.914, 18.487], [2.837, 7.328, 18.466], [0.433, 4.114, 19.82], [5.245, 2.516, 19.825], [2.041, 0.914, 19.827], [6.85, 7.328, 19.82], [3.644, 5.726, 19.814], [4.443, 0.11, 19.822], [1.238, 6.528, 19.816], [6.049, 4.922, 19.817], [2.838, 3.31, 19.825], [7.658, 1.715, 19.826], [5.25, 6.526, 21.161], [2.035, 4.918, 21.143], [6.851, 3.319, 21.156], [3.646, 1.716, 21.173], [0.435, 0.107, 21.157], [6.055, 4.925, 22.486], [2.834, 3.325, 22.478], [7.659, 1.717, 22.487], [4.46, 0.103, 22.477], [1.219, 6.514, 22.475], [2.027, 0.921, 22.477], [6.855, 7.318, 22.488], [3.641, 5.716, 22.466], [0.433, 4.12, 22.484], [5.261, 2.52, 22.482]]}}, {"contact_face": "(110)", "contact_strains_percent": [3.4, -2.5], "area_angstrom2": 96.5, "formula": "H70As54Ga48Y40", "electron_barrier_eV": 0.21, "hole_barrier_eV": 1.01, "interface_energy_J_per_m2": 0.18, "k_mesh": [4, 4, 1], "largest_force_eV_per_angstrom": 0.054, "relaxation_settled": true, "thickest_mixed_layer_angstrom": 2.6, "contact_atoms": 110, "contact_atoms_over_3.6_angstrom_from_the_semiconductors": 58, "structure_from_the_learned_potential": {"lattice_angstrom": [[4.01, 8.019, 0.0], [-8.019, 8.019, 0.0], [-3.966, -0.868, 38.1]], "species": ["H", "H", "H", "H", "Y", "H", "H", "Y", "H", "H", "H", "H", "H", "H", "H", "Y", "Y", "Y", "H", "As", "Y", "Ga", "Y", "As", "Y", "As", "As", "As", "As", "Y", "Ga", "Ga", "Ga", "Ga", "Ga", "As", "As", "As", "As", "As", "As", "Ga", "Ga", "Ga", "Ga", "Ga", "Ga", "As", "As", "As", "As", "As", "As", "Ga", "Ga", "Ga", "Ga", "Ga", "Ga", "As", "As", "As", "As", "As", "As", "Ga", "Ga", "Ga", "Ga", "Ga", "Ga", "As", "As", "As", "As", "As", "As", "Ga", "Ga", "Ga", "Ga", "Ga", "Ga", "As", "As", "As", "As", "As", "As", "Ga", "Ga", "Ga", "Ga", "Ga", "Ga", "As", "As", "As", "As", "As", "As", "Ga", "Ga", "Ga", "Ga", "Ga", "Ga", "As", "As", "As", "As", "As", "As", "Ga", "Ga", "Ga", "Ga", "Ga", "Ga", "Y", "Y", "Y", "As", "As", "As", "As", "As", "Y", "H", "Y", "Y", "H", "As", "Y", "H", "Y", "H", "H", "H", "Y", "H", "H", "H", "Y", "Y", "H", "H", "H", "H", "H", "H", "Y", "Y", "Y", "Y", "Y", "H", "H", "H", "H", "H", "H", "H", "H", "H", "H", "H", "Y", "Y", "Y", "Y", "Y", "H", "H", "H", "H", "H", "H", "H", "H", "H", "H", "Y", "Y", "Y", "Y", "Y", "H", "H", "H", "H", "H", "H", "H", "H", "H", "H", "Y", "Y", "Y", "Y", "Y", "H", "H", "H", "H", "H", "H", "H", "H", "H", "H"], "cartesian_positions_angstrom": [[-0.27, 9.995, -16.312], [2.275, 5.538, -16.237], [-0.887, 2.904, -14.725], [-3.8, 5.372, -14.495], [-1.41, 9.307, -14.521], [-5.359, 12.186, -14.301], [2.677, 8.037, -14.445], [-4.309, 14.062, -14.4], [-7.044, 7.852, -14.198], [-1.476, 5.123, -14.059], [-2.64, 7.458, -14.276], [0.777, 9.434, -14.114], [1.426, 6.366, -14.085], [-2.182, 13.491, -14.042], [-0.903, 11.392, -14.046], [-4.846, 7.414, -14.039], [0.523, 4.351, -13.932], [-2.787, 3.555, -13.464], [-0.607, 7.852, -13.244], [-3.836, 9.946, -13.192], [1.429, 8.001, -12.523], [-7.11, 8.082, -12.18], [-2.137, 11.975, -12.102], [-0.466, 2.178, -11.902], [-2.106, 7.98, -11.659], [-4.042, 5.877, -11.503], [-4.215, 13.909, -11.434], [-0.045, 5.819, -11.361], [-0.177, 10.056, -11.28], [-5.519, 10.128, -10.852], [-2.044, 2.064, -9.951], [-6.013, 6.106, -9.879], [-2.033, 5.74, -9.858], [1.856, 5.93, -9.805], [-2.49, 10.104, -9.735], [-5.985, 8.196, -8.688], [-5.978, 11.879, -8.576], [2.034, 8.035, -8.568], [-2.006, 7.94, -8.52], [-2.023, 12.094, -8.425], [-2.002, 3.903, -8.377], [-7.953, 8.042, -7.161], [-4.06, 8.008, -7.132], [0.04, 8.007, -7.117], [-4.071, 12.071, -7.051], [0.106, 3.978, -7.074], [-0.019, 12.019, -7.005], [0.012, 1.983, -5.679], [0.011, 6.003, -5.695], [-0.01, 9.989, -5.67], [-4.018, 6.034, -5.671], [-4.011, 10.018, -5.694], [-4.009, 14.08, -5.686], [-6.015, 6.015, -4.253], [-6.015, 10.024, -4.253], [2.005, 6.015, -4.253], [-2.005, 2.005, -4.253], [-2.005, 6.015, -4.253], [-2.005, 10.024, -4.253], [-6.015, 8.019, -2.835], [2.005, 4.01, -2.835], [2.005, 8.019, -2.835], [-2.005, 4.01, -2.835], [-2.005, 8.019, -2.835], [-2.005, 12.029, -2.835], [-4.01, 4.01, -1.418], [-4.01, 8.019, -1.418], [-4.01, 12.029, -1.418], [0.0, 0.0, -1.418], [0.0, 4.01, -1.418], [0.0, 8.019, -1.418], [-4.01, 6.015, 0.0], [-4.01, 10.024, 0.0], [-4.01, 14.034, 0.0], [0.0, 2.005, 0.0], [0.0, 6.015, 0.0], [0.0, 10.024, 0.0], [-2.005, 2.005, 1.418], [-2.005, 6.015, 1.418], [-2.005, 10.024, 1.418], [-6.015, 6.015, 1.418], [-6.015, 10.024, 1.418], [2.005, 6.015, 1.418], [-2.005, 4.01, 2.835], [-2.005, 8.019, 2.835], [-2.005, 12.029, 2.835], [-6.015, 8.019, 2.835], [2.005, 4.01, 2.835], [2.005, 8.019, 2.835], [0.0, 0.0, 4.253], [0.0, 4.01, 4.253], [0.0, 8.019, 4.253], [-4.01, 4.01, 4.253], [-4.01, 8.019, 4.253], [-4.01, 12.029, 4.253], [0.054, 1.998, 5.698], [-0.051, 5.997, 5.702], [-0.039, 10.032, 5.68], [-4.02, 6.019, 5.638], [-3.986, 10.021, 5.706], [-3.997, 14.043, 5.672], [-2.006, 2.051, 6.994], [1.995, 6.036, 7.032], [-5.975, 6.138, 7.064], [-5.955, 9.98, 7.155], [-2.098, 5.991, 7.126], [-2.013, 10.101, 7.176], [-1.848, 7.994, 8.507], [1.968, 8.072, 8.483], [1.968, 4.034, 8.549], [-2.162, 3.924, 8.528], [-2.077, 12.217, 8.557], [-5.819, 8.025, 8.661], [-4.02, 15.539, 9.616], [0.096, 6.928, 9.668], [-4.055, 12.999, 9.812], [-0.178, 4.421, 9.962], [-0.235, 11.684, 10.09], [-2.539, 7.648, 10.784], [-6.012, 10.743, 11.126], [1.924, 10.051, 11.057], [-5.647, 6.694, 11.344], [-3.099, 5.446, 11.692], [0.229, 0.617, 11.968], [-0.002, 7.898, 12.003], [-3.43, 12.485, 12.204], [-4.026, 9.014, 12.161], [-1.54, 10.351, 12.631], [1.625, 4.276, 12.736], [2.644, 6.468, 12.811], [-0.536, 4.99, 12.947], [-5.308, 6.627, 13.432], [1.18, 10.805, 13.741], [-3.366, 7.143, 14.273], [0.935, 6.027, 14.316], [-5.18, 11.387, 14.634], [-1.793, 8.944, 14.556], [2.408, 7.73, 14.575], [-1.248, 6.27, 14.609], [-0.477, 1.655, 14.748], [0.333, 3.78, 14.679], [-4.57, 13.529, 14.749], [-2.942, 11.287, 14.784], [-2.244, 13.413, 14.863], [0.257, 8.167, 14.892], [-6.408, 9.739, 14.976], [-4.086, 5.135, 14.978], [-3.33, 15.501, 15.135], [-4.204, 9.249, 15.124], [-5.006, 6.937, 15.485], [1.878, 8.973, 16.391], [-0.129, 5.125, 16.492], [-2.564, 9.99, 16.523], [3.147, 6.767, 16.593], [-3.343, 3.617, 16.44], [-5.72, 8.462, 16.618], [-3.513, 8.004, 16.664], [2.091, 4.673, 16.485], [-0.378, 9.702, 16.584], [-2.735, 14.338, 16.809], [-1.08, 3.119, 16.543], [0.123, 0.774, 16.751], [-2.268, 5.455, 16.662], [-4.757, 10.512, 16.67], [0.99, 6.975, 16.652], [-1.54, 12.052, 16.613], [-1.09, 7.574, 16.721], [0.282, 8.375, 18.348], [-2.106, 13.162, 18.512], [-0.547, 1.964, 18.429], [-2.839, 6.775, 18.308], [-5.321, 11.636, 18.432], [-3.095, 11.157, 18.444], [2.502, 7.944, 18.453], [-3.912, 4.746, 18.406], [-6.34, 9.626, 18.474], [-0.628, 6.292, 18.437], [0.472, 3.98, 18.359], [-1.914, 8.849, 18.482], [-4.331, 13.635, 18.45], [1.241, 10.434, 18.424], [-5.092, 7.157, 18.428], [-3.283, 3.567, 20.295], [-5.664, 8.408, 20.243], [-0.106, 5.128, 20.223], [-2.562, 9.936, 20.328], [3.085, 6.822, 20.28], [-2.701, 14.42, 20.278], [-1.082, 3.092, 20.252], [-3.464, 7.851, 20.14], [2.094, 4.791, 20.274], [-0.294, 9.586, 20.283], [0.869, 7.246, 20.246], [-1.495, 11.943, 20.313], [0.082, 0.801, 20.286], [-2.334, 5.621, 20.105], [-4.761, 10.496, 20.217], [-2.799, 6.664, 21.985], [-5.264, 11.644, 22.14], [0.236, 8.377, 22.23], [-2.164, 13.188, 22.149], [-0.543, 1.946, 22.196], [-6.388, 9.667, 22.0], [-0.549, 6.417, 21.877], [-3.035, 11.124, 22.202], [2.501, 7.952, 22.192], [-3.988, 4.657, 22.174], [1.253, 10.349, 22.215], [-4.994, 7.019, 21.968], [0.551, 3.92, 22.07], [-1.812, 8.513, 21.726], [-4.386, 13.701, 22.032]]}, "structure_relaxed_in_r2scan": {"lattice_angstrom": [[4.01, 8.019, 0.0], [-8.019, 8.019, 0.0], [-3.947, -0.883, 38.008]], "species": ["H", "H", "H", "H", "Y", "H", "H", "Y", "H", "H", "H", "H", "H", "H", "H", "Y", "Y", "Y", "H", "As", "Y", "Ga", "Y", "As", "Y", "As", "As", "As", "As", "Y", "Ga", "Ga", "Ga", "Ga", "Ga", "As", "As", "As", "As", "As", "As", "Ga", "Ga", "Ga", "Ga", "Ga", "Ga", "As", "As", "As", "As", "As", "As", "Ga", "Ga", "Ga", "Ga", "Ga", "Ga", "As", "As", "As", "As", "As", "As", "Ga", "Ga", "Ga", "Ga", "Ga", "Ga", "As", "As", "As", "As", "As", "As", "Ga", "Ga", "Ga", "Ga", "Ga", "Ga", "As", "As", "As", "As", "As", "As", "Ga", "Ga", "Ga", "Ga", "Ga", "Ga", "As", "As", "As", "As", "As", "As", "Ga", "Ga", "Ga", "Ga", "Ga", "Ga", "As", "As", "As", "As", "As", "As", "Ga", "Ga", "Ga", "Ga", "Ga", "Ga", "Y", "Y", "Y", "As", "As", "As", "As", "As", "Y", "H", "Y", "Y", "H", "As", "Y", "H", "Y", "H", "H", "H", "Y", "H", "H", "H", "Y", "Y", "H", "H", "H", "H", "H", "H", "Y", "Y", "Y", "Y", "Y", "H", "H", "H", "H", "H", "H", "H", "H", "H", "H", "H", "Y", "Y", "Y", "Y", "Y", "H", "H", "H", "H", "H", "H", "H", "H", "H", "H", "Y", "Y", "Y", "Y", "Y", "H", "H", "H", "H", "H", "H", "H", "H", "H", "H", "Y", "Y", "Y", "Y", "Y", "H", "H", "H", "H", "H", "H", "H", "H", "H", "H"], "cartesian_positions_angstrom": [[-0.307, 9.98, -16.236], [2.237, 5.526, -16.111], [-0.908, 2.966, -14.771], [-3.822, 5.352, -14.42], [-1.492, 9.304, -14.502], [-5.351, 12.209, -14.229], [2.685, 8.062, -14.37], [-4.338, 14.073, -14.397], [-7.074, 7.859, -14.036], [-1.511, 5.107, -14.033], [-2.625, 7.421, -14.118], [0.747, 9.303, -14.196], [1.407, 6.398, -14.042], [-2.224, 13.491, -13.99], [-0.961, 11.39, -14.04], [-4.837, 7.41, -14.018], [0.502, 4.376, -13.911], [-2.801, 3.493, -13.6], [-0.617, 7.861, -13.224], [-3.869, 9.936, -13.11], [1.405, 8.008, -12.503], [-7.124, 8.125, -12.13], [-2.143, 11.995, -12.181], [-0.506, 2.22, -11.937], [-2.092, 7.948, -11.686], [-4.066, 5.881, -11.466], [-4.212, 13.944, -11.426], [-0.031, 5.815, -11.304], [-0.198, 10.076, -11.286], [-5.545, 10.154, -10.834], [-2.058, 2.068, -9.968], [-6.008, 6.112, -9.869], [-2.058, 5.742, -9.842], [1.881, 5.95, -9.786], [-2.513, 10.097, -9.725], [-5.982, 8.193, -8.654], [-5.975, 11.907, -8.543], [2.036, 8.052, -8.544], [-2.004, 7.942, -8.518], [-2.024, 12.092, -8.426], [-2.007, 3.896, -8.371], [-7.948, 8.048, -7.156], [-4.052, 8.004, -7.129], [0.03, 8.008, -7.121], [-4.055, 12.068, -7.046], [0.094, 3.989, -7.076], [-0.029, 12.021, -7.016], [0.01, 1.992, -5.67], [0.011, 6.01, -5.682], [-0.012, 9.993, -5.663], [-4.012, 6.031, -5.659], [-4.009, 10.017, -5.679], [-4.007, 14.082, -5.674], [-6.015, 6.015, -4.253], [-6.015, 10.024, -4.253], [2.005, 6.015, -4.253], [-2.005, 2.005, -4.253], [-2.005, 6.015, -4.253], [-2.005, 10.024, -4.253], [-6.015, 8.019, -2.835], [2.005, 4.01, -2.835], [2.005, 8.019, -2.835], [-2.005, 4.01, -2.835], [-2.005, 8.019, -2.835], [-2.005, 12.029, -2.835], [-4.01, 4.01, -1.418], [-4.01, 8.019, -1.418], [-4.01, 12.029, -1.418], [0.0, 0.0, -1.418], [0.0, 4.01, -1.418], [0.0, 8.019, -1.418], [-4.01, 6.015, 0.0], [-4.01, 10.024, 0.0], [-4.01, 14.034, 0.0], [0.0, 2.005, 0.0], [0.0, 6.015, 0.0], [0.0, 10.024, 0.0], [-2.005, 2.005, 1.418], [-2.005, 6.015, 1.418], [-2.005, 10.024, 1.418], [-6.015, 6.015, 1.418], [-6.015, 10.024, 1.418], [2.005, 6.015, 1.418], [-2.005, 4.01, 2.835], [-2.005, 8.019, 2.835], [-2.005, 12.029, 2.835], [-6.015, 8.019, 2.835], [2.005, 4.01, 2.835], [2.005, 8.019, 2.835], [0.0, 0.0, 4.253], [0.0, 4.01, 4.253], [0.0, 8.019, 4.253], [-4.01, 4.01, 4.253], [-4.01, 8.019, 4.253], [-4.01, 12.029, 4.253], [0.045, 2.001, 5.683], [-0.054, 5.997, 5.698], [-0.032, 10.035, 5.673], [-4.016, 6.018, 5.628], [-3.994, 10.026, 5.697], [-3.988, 14.04, 5.664], [-2.004, 2.047, 7.012], [2.005, 6.006, 7.033], [-5.966, 6.129, 7.069], [-5.971, 9.988, 7.159], [-2.104, 5.98, 7.135], [-2.01, 10.093, 7.169], [-1.896, 8.003, 8.496], [1.98, 8.053, 8.457], [1.986, 4.02, 8.572], [-2.149, 3.924, 8.539], [-2.058, 12.198, 8.536], [-5.803, 8.026, 8.626], [-4.001, 15.553, 9.61], [0.079, 6.964, 9.619], [-4.023, 13.025, 9.796], [-0.141, 4.484, 9.971], [-0.236, 11.711, 10.113], [-2.502, 7.689, 10.82], [-5.978, 10.807, 11.213], [1.932, 10.095, 11.093], [-5.604, 6.785, 11.391], [-3.062, 5.467, 11.663], [0.249, 0.648, 11.933], [0.022, 7.894, 11.978], [-3.399, 12.519, 12.185], [-3.996, 9.006, 12.238], [-1.551, 10.371, 12.752], [1.638, 4.368, 12.722], [2.657, 6.485, 12.806], [-0.5, 4.958, 12.981], [-5.267, 6.576, 13.463], [1.25, 10.819, 13.742], [-3.357, 7.1, 14.379], [0.982, 6.023, 14.283], [-5.156, 11.38, 14.673], [-1.788, 8.933, 14.563], [2.422, 7.761, 14.586], [-1.203, 6.304, 14.588], [-0.415, 1.651, 14.756], [0.343, 3.794, 14.707], [-4.564, 13.556, 14.716], [-2.833, 11.22, 14.693], [-2.251, 13.4, 14.893], [0.269, 8.195, 14.886], [-6.379, 9.748, 15.028], [-4.123, 5.102, 14.988], [-3.305, 15.544, 15.096], [-4.219, 9.204, 15.093], [-5.037, 6.911, 15.511], [1.872, 9.045, 16.443], [-0.147, 5.146, 16.541], [-2.537, 10.005, 16.554], [3.131, 6.756, 16.624], [-3.34, 3.591, 16.473], [-5.721, 8.453, 16.627], [-3.508, 7.984, 16.626], [2.08, 4.666, 16.466], [-0.356, 9.661, 16.524], [-2.748, 14.355, 16.801], [-1.076, 3.112, 16.526], [0.117, 0.774, 16.747], [-2.309, 5.486, 16.579], [-4.749, 10.472, 16.663], [0.964, 7.014, 16.606], [-1.546, 12.043, 16.582], [-1.13, 7.562, 16.648], [0.275, 8.373, 18.346], [-2.129, 13.148, 18.509], [-0.58, 1.968, 18.435], [-2.871, 6.763, 18.306], [-5.315, 11.629, 18.395], [-3.12, 11.15, 18.418], [2.507, 7.94, 18.445], [-3.93, 4.757, 18.356], [-6.354, 9.625, 18.446], [-0.668, 6.322, 18.422], [0.481, 3.968, 18.327], [-1.922, 8.81, 18.443], [-4.337, 13.642, 18.443], [1.233, 10.423, 18.396], [-5.111, 7.152, 18.396], [-3.294, 3.564, 20.219], [-5.698, 8.396, 20.207], [-0.119, 5.157, 20.165], [-2.575, 9.937, 20.254], [3.079, 6.818, 20.284], [-2.717, 14.402, 20.246], [-1.094, 3.124, 20.218], [-3.488, 7.871, 20.099], [2.082, 4.783, 20.241], [-0.312, 9.573, 20.28], [0.858, 7.237, 20.235], [-1.507, 11.939, 20.317], [0.08, 0.796, 20.251], [-2.34, 5.606, 20.092], [-4.77, 10.471, 20.173], [-2.81, 6.694, 21.925], [-5.3, 11.649, 22.034], [0.229, 8.373, 22.15], [-2.163, 13.2, 22.086], [-0.534, 1.931, 22.133], [-6.395, 9.684, 21.952], [-0.574, 6.416, 21.827], [-3.048, 11.104, 22.147], [2.48, 7.943, 22.218], [-3.99, 4.676, 22.141], [1.258, 10.336, 22.185], [-5.014, 7.01, 21.948], [0.531, 3.928, 22.006], [-1.832, 8.546, 21.716], [-4.377, 13.67, 21.999]]}}], "notes_on_the_results": {"notes": ["in cells 1 and 2 the two interfaces together are rich in the semiconductor's anions, as the search could choose among a face's endings and add atoms; a real contact with fewer to draw on could have another barrier", "at electron barriers under 0.23 eV the Fermi level is inside r²SCAN's own conduction band, whose electrons may hold the barrier up", "in all of its cells the two crystals have mixed, so the interface isn't abrupt: the barrier there is that of the mixed layer found, and not of the contact's own crystal and face, and the interface energy includes the heat of that reaction, as far as this thin cell and short search let it go", "the search could add or remove atoms at the chemical potentials given, as if from a reservoir, and the interface energy includes what that gained; had the two crystals been their only source, with pure elements left over, the same cells would give 0.92 J/m², or less if those elements reacted in turn", "the calculated gap is 0.2 to 0.4 eV narrower than the measured one"]}, "run_times": ["structure search with the learned potential PET-MAD, 2 runs (150 to 212 atoms): 548 to 972 s each on 16 vCPUs (AMD EPYC, Intel Xeon).", "r²SCAN relaxation in our DFT code, 2 runs (150 to 212 atoms): 177 to 548 s each on 16 vCPUs (Intel Xeon).", "r²SCAN single point in our DFT code (150 atoms): 951 s on 16 vCPUs (Intel Xeon).", "r²SCAN single point in our DFT code (212 atoms): 222 s on 60 vCPUs (Intel Xeon)."]}